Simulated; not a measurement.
{"formula": "Ba4PdCu3", "space_group": "Pmm2", "property": "plasma frequency and Fermi velocity", "method": {"name": "r²SCAN", "program": "The DFT code and BoltzTraP2 26.3.1", "known_error": "In our tests on 28 metals, its plasma frequencies missed the measured ones by 13% in the median and were mostly too high, most of all in the magnets Fe and FeSn, at 1.7 and 2.6 times the measured."}, "notes": ["BoltzTraP2 interpolated the bands from 2475 irreducible k-points. The sums over the Fermi surface are at 300 K, without spin–orbit coupling. The plasma frequency is Drude's, unscreened. All electrons are taken to have one mean free path λ, which isn't calculated. Correlations that make electrons heavier are left out."], "structure": {"cell": {"a": 4.536, "b": 4.545, "c": 12.572}, "sites": [["Ba", "1a", 0, 0, 0], ["Ba", "1b", 0, 0.5, 0.2768], ["Ba", "1c", 0.5, 0, 0.5144], ["Ba", "1d", 0.5, 0.5, 0.7788], ["Pd", "1a", 0, 0, 0.7009], ["Cu", "1b", 0, 0.5, 0.5923], ["Cu", "1c", 0.5, 0, 0.1824], ["Cu", "1d", 0.5, 0.5, 0.0929]], "relaxed_in": "r²SCAN", "starting_structure": "a calculated one from the Alexandria database"}, "values": {"plasma_frequency_eV": 3.04, "rms_fermi_velocity_1e5_m_per_s": 3.83, "resistivity_times_mean_free_path_1e-16_ohm_m2": 22.7, "lowest_plasma_frequency_eV": 2.13, "highest_plasma_frequency_eV": 3.67, "resistivity_times_mean_free_path_along_best_axis_1e-16_ohm_m2": 17.2, "resistivity_times_mean_free_path_along_worst_axis_1e-16_ohm_m2": 37.6}, "ground_state": {"method": "r²SCAN", "program": "dft", "energy_above_hull_meV_per_atom": 54, "magnetic_order": "none"}, "notes_on_the_results": {"notes": ["The plasma frequency is 3.67 eV along b, 3.12 along a and 2.13 along c, with a root mean square of 3.04. On their own k-mesh, these sums have 0.78 states per eV and atom at the Fermi level.", "The resistivity times λ is 17.2 × 10⁻¹⁶ Ω m² along b, 20.9 along a and 37.6 along c, with a harmonic mean of 22.7."]}, "run_times": {"this_property": ["r²SCAN single point with band energies (8 atoms, 196 k-points, bands at 64 k-points): 46 s on 4 vCPUs (AMD EPYC).", "r²SCAN single point with band energies, 9 runs (8 atoms, 196 k-points): from 14 s (bands at 150 k-points) to 73 s (bands at 1,238 k-points) on 16 vCPUs (AMD EPYC), summing to 4.9 min.", "BoltzTraP2, band interpolation and Boltzmann transport, 5 runs (8 atoms, 5 bands): from 3 s (64 irreducible k-points) to 27 s (2,475 irreducible k-points) on 4 vCPUs (AMD EPYC), summing to 44 s.", "Together these used 84 vCPU-minutes."]}}